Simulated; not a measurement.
{"formula": "LuNb0.75Ta0.25O4", "space_group": "C2/c", "property": "random alloy", "of": {"alloy": "LuNb1-xTaxO4", "x": 0.25}, "method": {"name": "r²SCAN on a special quasirandom cell of 120 atoms, at 0 K and without the entropy of mixing; the gap is HSE06's without spin–orbit coupling, self-consistent on one k-point, plus what a dense mesh adds in the end members, and with degenerate band edges averaged", "program": "The DFT code, and icet 4.0 for the arrangement", "known_error": "In our tests on 35 oxides of early transition metals to which it gave over 4 eV, HSE06's gap was always wider than the measured one, mostly an edge of absorption, by 1.0 eV on average; in 15 alloys, mostly of tetrahedral semiconductors, its bowing was 0.2 eV off on average."}, "notes": ["A point with no name holds a band edge of an end member, and in the alloy may lie on a valley's slope.", "The gap with spin–orbit coupling is HSE06's, less the 0.03 eV that the coupling takes from the end members' gaps in r²SCAN, in proportion.", "In our tests two codes' mixing energies differed by up to 1.3 meV per atom, which here would be 0.04 eV in the interaction parameter.", "The distances are means over each shared site's 4 nearest atoms.", "Coordinates of k are in the reciprocal axes of the conventional cell."], "structure": {"cell": {"a": 6.982, "b": 10.833, "c": 5.044, "beta": 131.81}, "sites": [["Lu", "4e", 0, 0.129, 0.25], [{"Nb": 0.75, "Ta": 0.25}, "4e", 0, 0.6078, 0.25], ["O", "8f", 0.1637, 0.2883, 0.6621], ["O", "8f", 0.251, 0.0322, 0.7898]], "relaxed_in": "r²SCAN", "starting_structure": "one between the relaxed LuNbO4 and LuTaO4, both begun in the structure of LuNbO4, which is a calculated one from the Materials Project"}, "values": {"band_gap_eV": 5.25, "band_gap_with_spin_orbit_eV": 5.22, "gap_type": "indirect", "valence_top_at": "Γ", "conduction_bottom_at": "near k = (0.09, 0, 0.4)", "least_direct_gap_eV": 5.37, "gaps_to_the_conduction_edge_at_other_points_eV": {"zone-boundary point k = (0, 1, 0)": 5.3, "near k = (0.01, 0.2, 0.35)": 5.37, "near k = (0.2, 1, −0.14)": 5.41, "near k = (0.59, 0, −0.61)": 5.58}, "bowing_at_this_x_eV": 0.63, "end_members_gaps_in_this_structure_eV": {"LuNbO4": 5.23, "LuTaO4": 5.75}, "mixing_energy_meV_per_atom": 0.2, "interaction_parameter_eV_per_shared_site": 0.008, "formation_energy_eV_per_atom": -3.449, "density_g_per_cm3": 8.26, "volume_Å3_per_atom": 11.85, "volume_above_vegards_law_percent": 0.0, "mean_nearest_neighbour_distances_Å": {"Nb–O": 1.89, "Ta–O": 1.9}}, "ground_state": {"method": "r²SCAN", "program": "dft", "energy_above_hull_meV_per_atom": 0}, "notes_on_the_results": {"notes": ["The structure is the supercell's average, in LuNbO4's symmetry, and the atoms lie up to 0.05 Å from its sites. A learned potential took the relaxation's first steps, and DFT finished it.", "The formation energy is relative to hcp Lu (ferromagnetic in r²SCAN, unlike the real metal; the moments lower that metal by about 25 meV per Lu atom), bcc Nb, bcc Ta and O₂ molecules."]}, "run_times": {"this_property": ["r²SCAN single point, 2 runs (12 atoms): 14 s (288 k-points) and 23 s (75 k-points, spin-polarised) on 4 vCPUs.", "r²SCAN relaxation (12 atoms, 75 k-points, 7 steps): 16 s on 4 vCPUs (Intel Xeon Platinum 8488C).", "r²SCAN single point with band energies, 2 runs (12 atoms, 75 k-points): 12 s (bands at 143 k-points) and 12 s (bands at 15 k-points) on 4 vCPUs.", "r²SCAN single point with band energies (12 atoms, 75 k-points, bands at 24 k-points): 3 s on 16 vCPUs (AMD EPYC).", "The learned potential PET-MAD, first guess at the structure, which DFT may not use (12 atoms): 13 s on 4 vCPUs (AMD EPYC).", "r²SCAN single point, 4 runs (12 atoms): from 8 s (80 k-points) to 18 s (288 k-points) on 4 vCPUs (AMD EPYC), summing to 48 s.", "r²SCAN relaxation (12 atoms, 75 k-points, 6 steps): 14 s on 4 vCPUs (AMD EPYC).", "r²SCAN relaxation (120 atoms, 2×2×2 k-mesh, 7 steps): 1.9 min on 16 vCPUs (AMD EPYC).", "r²SCAN single point with band energies, 2 runs: 7 s (12 atoms, 75 k-points, bands at 142 k-points) and 70 s (120 atoms, 1 k-point, bands at 9 k-points) on 16 vCPUs (AMD EPYC).", "r²SCAN single point with band energies, 4 runs (12 atoms): from 5 s (10 k-points, bands at 6 k-points) to 9 s (75 k-points, bands at 15 k-points) on 4 vCPUs (AMD EPYC), summing to 29 s.", "The learned potential PET-MAD, relaxations of the shaken end members, with the choice of their supercell (120 atoms): 55 s on 4 vCPUs (AMD EPYC).", "HSE06 single point with band energies, 4 runs (12 atoms, bands at 6 k-points): from 13 s (45 k-points) to 21 s (10 k-points) on 16 vCPUs (AMD EPYC), summing to 67 s.", "icet and the learned potential PET-MAD, search for a special quasirandom structure, and its relaxation to start DFT from (120 atoms): 42 s on 4 vCPUs (AMD EPYC).", "r²SCAN+SOC single point with band energies, 2 runs (12 atoms, 10 k-points, bands at 6 k-points): 11 to 12 s each on 4 vCPUs (AMD EPYC).", "HSE06 single point with unfolded bands (120 atoms, 1 k-point, bands at 6 k-points): 98 min on 16 vCPUs (AMD EPYC).", "Together these used 28 vCPU-hours.", "Its runs, timed or not, include those on its pure end members."]}}